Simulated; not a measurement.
{"material": "perovskite SrTiO₃, as a (001) film clamped to the lattice of CaRuO₃", "wanted": "its permittivity, soft modes and gap, as a capacitor's dielectric", "series": ["perovskite SrTiO₃, as a (001) film clamped to the lattice of an electrode: the electrode changes", "perovskite SrTiO₃, as a (hkl) film clamped to the lattice of CaRuO₃: the film's plane changes"], "method": "Plane-wave PAW DFT in VASP 6.6.1 (a patched build, r10), at 0 K and without spin, in a neutral periodic cell, Sr₄Ti₄O₁₂. It has a cutoff of 600 eV, mostly the GW potentials, a correction for Pulay stress, and 16 k-points, moved a quarter of a step off Γ. The learned potential PET-MAD searched for distortions from 34 shaken starts, in 2 orientations, and PBEsol relaxed its lowest 3 minima and went on from the lowest. Each functional relaxed the atoms and the lattice itself, and went on downhill wherever a vibration at Γ was unstable, alone or with a strain, whose stiffness was taken from the learned potential. So only distortions with this cell's period were tried. The film is a bulk cell with no surfaces, which can stretch and shear out of its plane. Its strain is counted from the stress-free cell's lattice in the same functional, made cubic at its own volume, and is positive in tension. The electrode gives only its lattice, which is relaxed in that functional without spin. The misfit is between the two crystals' lattices, each averaged to its ideal phase's symmetry. Force constants are by central differences: along all 57 directions in PBEsol, and along the soft and polar ones (12 in r²SCAN+rVV10 and 12 in the LDA) in the others, with PBEsol's between the rest. Optical permittivities and Born charges are by perturbation theory, which VASP doesn't have for meta-GGAs. So each permittivity that is labelled r²SCAN+rVV10 has that functional's structure and forces, but PBEsol's optical part and Born charges on that structure. For fields of 1 MV/cm, the atoms are relaxed at fixed strain under the field's forces on their zero-field Born charges, with the symmetry that the field leaves. Gaps are on a finer mesh through Γ. A hybrid's is for the r²SCAN+rVV10 structure, as PBEsol's gap there plus the hybrid's change from it on a coarse mesh. The dielectric-dependent hybrid is PBE0 with its share of exact exchange set to 1 over PBEsol's mean optical permittivity there.", "definitions": "Permittivities are relative and at fixed strain, for one domain with classical ions at 0 K, and have no part from moving walls, hopping defects or carriers. a, b and c are the conventional axes of the ideal perovskite structure, as this cell deforms them. Where it shears them, values along a, b and c are along the three perpendicular directions that lie nearest to them. A mean is a third of the trace. A numerical range is for every force constant being 0.1 eV/Å² stiffer or softer, and a permittivity is given as over a value where a direction that carries a dipole is too flat to resolve. The permittivity between two fields is the change in electric displacement over the change in field, each applied to the relaxed cell. An axis's soft mode is the lowest transverse vibration that gives at least a tenth of the ions' permittivity along it, or else the one that gives most. Where several give about a tenth, a slight change in the forces can change which that is. Even with no strain, a film's plane can split equal vibrations, and so their share. A negative frequency is an imaginary one. A polar distortion is one that allows a polarisation which the ions on their ideal sites wouldn't, and may be only a dopant's off-centring. Shifts are from the nearest ideal sites, less the anions' mean shift. Their polarisation has no part from the electrons, and includes that of the atoms that move around a dopant or vacancy, which isn't ferroelectricity. Space groups hold within 0.012 Å, and coordinations are Hoppe's effective ones. A cell's framework is the bonds of the cations on Ti's sites, up to 1.3 times each one's mean length. The cell counts as its phase while it keeps most of the ideal framework's bonds, gains few others, and keeps roughly its shape, so it may be tilted, distorted, or rebuilt around a dopant.", "known_errors": ["Against measurements, where the first method is judged by marks that were set beforehand. In these checks alone, a cell with any polar distortion counts as having a 1/ε of 0, since none of the measured crystals is ferroelectric.", "1/ε of titanates and KTaO₃ at room temperature, in r²SCAN+rVV10, PBEsol and the LDA: 5 values are off by a mean 46%, 61% and 32%, or with signs −43%, −61% and −12% (mark 20%). That misses. Scored again afterwards, with each polar cell's own permittivity: 5 values are off by a mean 36%, 42% and 32%, or with signs −33%, −41% and −12%.", "1/ε of rutile, titanates and BaZrO₃ under 50 K, in r²SCAN+rVV10, PBEsol and the LDA: 6 values are off by a mean 32%, 49% and 31%, or with signs −27%, −49% and −2.7% (mark 20%). That misses.", "1/ε between undoped oxides or their axes, in r²SCAN+rVV10, PBEsol and the LDA: 20 changes are off by 23%, 24% and 26% of their mean size (mark 50%); the sign is right in 20, 20 and 20 of 20 (mark 80%). That passes. Scored again afterwards, with each polar cell's own permittivity: 20 changes are off by 24%, 26% and 26% of their mean size; the sign is right in 20, 19 and 20 of 20.", "Whether a crystal, alloy or strained film is ferroelectric when cold, in r²SCAN+rVV10, PBEsol and the LDA: it's right in 17, 15 and 17 of 19 (mark 80%). That passes.", "Anatase's soft mode under strain, with no measurement on strained rutile, in r²SCAN+rVV10, PBEsol and the LDA: 3 changes are off by 113%, 121% and 62% of their mean size (mark 50%); the sign is right in 3, 3 and 3 of 3 (mark 100%). That misses.", "SrTiO₃'s permittivity between ±1 MV/cm at room temperature, from a fit that is probably extrapolated, and which of two directions in rutile a field lowers more, in r²SCAN+rVV10, PBEsol and the LDA: 1 value is off by 39%, 54% and 17%, or with signs 39%, 54% and 17% (mark 30%); the sign is right in 1, 1 and 1 of 1 (mark 100%). That misses.", "Undoped oxides' soft modes at room temperature, in r²SCAN+rVV10, PBEsol and the LDA: 11 values are off by a mean 17%, 27% and 15%, or with signs −14%, −27% and −9% (mark 15%). That misses.", "Lattice constants from rutile to RuO₂, IrO₂ and SnO₂, in r²SCAN+rVV10, PBEsol and the LDA: 6 changes are off by 10%, 17% and 16% of their mean size (mark 20%); the sign is right in 6, 6 and 6 of 6 (mark 100%). That passes.", "Undoped oxides' lattice constants at room temperature, in r²SCAN+rVV10, PBEsol and the LDA: 12 values are off by a mean 0.2%, 0.3% and 1.2%, or with signs −0.2%, −0.3% and −1.2% (mark 0.5%). That passes.", "Undoped oxides' optical permittivity, which for the first method is PBEsol's on its structure, in r²SCAN+rVV10, PBEsol and the LDA: 7 values are off by a mean 15%, 16% and 15%, or with signs 15%, 16% and 15% (mark 10%). That misses.", "Undoped oxides' gaps, mostly optical ones, in HSE06, the dielectric-dependent hybrid, r²SCAN+rVV10, PBEsol and the LDA: 18 values are off by a mean 8%, 6%, 29%, 42% and 40%, or with signs −2.6%, 3.0%, −29%, −42% and −40% (mark 10%); 11 changes are off by 38%, 20%, 38%, 48% and 43% of their mean size (mark 50%); the sign is right in 10, 11, 10, 9 and 10 of 11 (mark 80%). That passes.", "Undoped SrTiO₃ is slightly ferroelectric here in r²SCAN+rVV10 and PBEsol, but not in the LDA, so a change that undoes this can raise its permittivity. The real crystal isn't polar even when cold, because of its ions' quantum motion, which is left out here.", "A ferroelectric cell's permittivity is that of one frozen domain. So a dopant or strain that makes it more polar can lower it here, and yet raise it at room temperature, by bringing the Curie point nearer. No such permittivity has a check against measurements.", "A finer k-mesh moved a soft mode's force constant by up to 0.1 eV/Å² in rutile, anatase and SrTiO₃, which is about 3% of a permittivity of 100, and 30% of one of 1,000. Equivalent axes can differ by as much. Four cases were repeated whole on finer meshes, which moved their gaps by under 1%.", "In the first 63 repeats in Quantum ESPRESSO, with other potentials, PBEsol's 1/ε differed by a median 3%. Soft crystals differed more: KTaO₃'s permittivity was about 330 here and 2,500 there, and BaO's 109 and 75.", "The learned potential slightly favours polar forms. Of the first 135 cells that were searched again from another seed, two ended lower, by 1 and 4 meV per formula unit. "], "doubts": ["Some of these results are doubtful; see the notes after them."], "static_permittivity_normal_to_the_film": {"r²SCAN+rVV10": 55.0, "PBEsol": 50.6, "LDA": 84.0}, "static_permittivity_along_a_b_c": {"r²SCAN+rVV10": [101, 101, 55.0], "PBEsol": [117, 117, 50.6], "LDA": [92.5, 92.5, 84.0]}, "mean_static_permittivity": {"r²SCAN+rVV10": 86.0, "PBEsol": 94.7, "LDA": 89.7}, "optical_permittivity_along_a_b_c": {"PBEsol on the r²SCAN+rVV10 structure": [6.23, 6.23, 5.74], "PBEsol": [6.21, 6.21, 5.71], "LDA": [6.3, 6.3, 5.96]}, "normal to the film": {"static_permittivity's_numerical_range": {"r²SCAN+rVV10": [53.6, 56.6], "PBEsol": [49.4, 51.9], "LDA": [81.3, 86.9]}, "permittivity_between_fields_of_±1_MV_per_cm": {"r²SCAN+rVV10": 60.3, "PBEsol": 53.5, "LDA": 276}, "polarisation_gained_in_each_field_uC_per_cm2": {"r²SCAN+rVV10": [6.29, 4.21], "PBEsol": [5.34, 3.96], "LDA": [43.05, 5.63]}, "energy_stored_in_each_field_J_per_cm3": {"r²SCAN+rVV10": [3.44, 2.04], "PBEsol": [2.86, 1.92], "LDA": [2.58, 2.6]}}, "soft_mode_along_a_b_c_per_cm": {"r²SCAN+rVV10": [151, 151, 139], "PBEsol": [90, 90, 143], "LDA": [153, 153, 154]}, "its_share_of_the_ions'_permittivity": {"r²SCAN+rVV10": [0.32, 0.32, 0.28], "PBEsol": [0.12, 0.12, 0.34], "LDA": [0.23, 0.23, 0.7]}, "the_cell's_lowest_and_highest_optical_vibration_per_cm": {"PBEsol": [90, 838]}, "gap_eV": {"r²SCAN+rVV10": 2.57, "PBEsol": 2.2, "LDA": 2.23, "HSE06": 3.71, "dielectric-dependent hybrid": 3.67}, "dielectric-dependent_hybrid's_share_of_exact_exchange": 0.165, "space_group": {"r²SCAN+rVV10": "I4cm, with a polar distortion", "PBEsol": "I4cm, with a polar distortion", "LDA": "I4cm, with a polar distortion"}, "a_b_c_A": {"r²SCAN+rVV10": [3.816, 3.816, 3.988], "PBEsol": [3.808, 3.808, 3.989], "LDA": [3.772, 3.772, 3.941]}, "angles_deg": {"r²SCAN+rVV10": [90.0, 90.0, 90.0], "PBEsol": [90.0, 90.0, 90.0], "LDA": [90.0, 90.0, 90.0]}, "volume_per_formula_unit_A3": {"r²SCAN+rVV10": 58.09, "PBEsol": 57.86, "LDA": 56.08}, "mean_polar_shift_of_Ti_along_a_b_c_A": {"r²SCAN+rVV10": [0.0, 0.0, -0.111], "PBEsol": [0.0, 0.0, -0.118], "LDA": [0.0, 0.0, -0.083]}, "polarisation_of_the_ions'_shifts_by_formal_charges_uC_per_cm2": {"r²SCAN+rVV10": 16.0, "PBEsol": 17.0, "LDA": 12.1}, "mean_angle_at_the_anions_that_join_octahedra_deg": {"r²SCAN+rVV10": 169.8, "PBEsol": 168.7, "LDA": 168.3}, "as_a_film": {"normal_along_a_b_c": [0.0, 0.0, 1.0], "electrode's_a_A": {"r²SCAN+rVV10": [3.816], "PBEsol": [3.808], "LDA": [3.772]}, "strain_of_a_that_sets_the_plane_percent": {"r²SCAN+rVV10": [-2.08], "PBEsol": [-2.17], "LDA": [-2.11]}, "mean_stress_in_the_plane_GPa": {"r²SCAN+rVV10": -6.2, "PBEsol": -5.6, "LDA": -6.4}, "energy_over_the_stress-free_cell_meV_per_formula_unit": {"r²SCAN+rVV10": 43.6, "PBEsol": 38.3, "LDA": 42.7}}, "what_explains_them_in_r²SCAN+rVV10": {"by_element": {"Sr": {"mean_bond_A": 2.699, "shortest_bond_A": 2.556, "coordination": 11.0, "largest_shift_A": 0.07, "mean_PBEsol_born_charge_along_a_b_c_e": [2.5, 2.5, 2.63]}, "Ti": {"mean_bond_A": 1.932, "shortest_bond_A": 1.878, "coordination": 5.7, "largest_shift_A": 0.11, "mean_PBEsol_born_charge_along_a_b_c_e": [7.22, 7.22, 6.12]}, "O": {"largest_shift_A": 0.23, "mean_PBEsol_born_charge_along_a_b_c_e": [-3.24, -3.24, -2.92]}}, "framework's_bonds": {"ideal": 24, "lost": 0, "new": 0}, "valence_edge": {"over_the_mean_potential_at_the_oxygen_cores_eV": 122.15, "elements'_shares": {"O": 0.97}}, "conduction_edge": {"over_the_mean_potential_at_the_oxygen_cores_eV": 124.72, "elements'_shares": {"Ti": 0.95}}}, "changes": {"from": "perovskite SrTiO₃, as a (001) film at 0% biaxial strain", "1000 over the static permittivity normal to the film": {"r²SCAN+rVV10": 16.6, "PBEsol": 16.2, "LDA": 10.2, "methods_agree_on_the_sign": "yes"}, "1000 over the mean static permittivity": {"r²SCAN+rVV10": 9.5, "PBEsol": 6.6, "LDA": 10.7, "methods_agree_on_the_sign": "yes"}, "the permittivity between fields of ±1 MV/cm normal to the film": {"r²SCAN+rVV10": -186.7, "PBEsol": -204.5, "LDA": 29.0, "methods_agree_on_the_sign": "no"}, "the gap, in eV": {"r²SCAN+rVV10": 0.17, "PBEsol": 0.08, "LDA": 0.27, "HSE06": 0.2, "dielectric-dependent hybrid": 0.23, "methods_agree_on_the_sign": "yes"}}, "r²SCAN+rVV10_structure": {"cell_A": [[3.816, 3.816, 0.0], [3.816, -3.816, 0.0], [0.0, 0.0, -7.976]], "fractional_positions": {"Sr": "0.0000 0.0000 0.5040; 0.0000 0.0000 0.0040; 0.5000 0.5000 0.5040; 0.5000 0.5000 0.0040", "Ti": "0.0000 0.5000 0.7594; 0.0000 0.5000 0.2594; 0.5000 0.0000 0.7594; 0.5000 0.0000 0.2594", "O": "0.0000 0.5000 0.4949; 0.0000 0.5000 0.9949; 0.2804 0.2804 0.7458; 0.5000 0.0000 0.4949; 0.2196 0.2196 0.2458; 0.5000 0.0000 0.9949; 0.2196 0.7804 0.7458; 0.2804 0.7196 0.2458; 0.7804 0.2196 0.7458; 0.7196 0.7196 0.7458; 0.7196 0.2804 0.2458; 0.7804 0.7804 0.2458"}}, "notes_on_the_results": {"doubts": ["In the LDA a field of 1 MV/cm seems to switch the cell to another polarisation or form, which may even lie slightly lower, so the permittivity between the fields includes that jump, and may not be reversible.", "In r²SCAN+rVV10, PBEsol and the LDA the cell is polar, so its permittivity may be a frozen ferroelectric's, and far from that at room temperature."]}, "run_times": ["a search with the learned potential PET-MAD, 3 runs (20 atoms): 84 to 157 s each on 16 vCPUs (AMD EPYC).", "PBEsol relaxation in VASP, 7 runs (20 atoms): 125 to 4,984 s each on 16 vCPUs (AMD EPYC, Intel Xeon).", "PBEsol forces on displaced atoms in VASP, 3 runs (20 atoms): 886 to 1,289 s each on 16 vCPUs (AMD EPYC).", "r²SCAN+rVV10 relaxation in VASP, 4 runs (20 atoms): 293 to 2,791 s each on 16 vCPUs (AMD EPYC, Intel Xeon).", "PBEsol permittivity and Born charges by perturbation theory in VASP, 3 runs (20 atoms): 630 to 1,308 s each on 16 vCPUs (AMD EPYC).", "r²SCAN+rVV10 forces on displaced atoms in VASP, 6 runs (20 atoms): 493 to 894 s each on 16 vCPUs (AMD EPYC, Intel Xeon).", "r²SCAN+rVV10 relaxation under constant forces in VASP, 2 runs (20 atoms): 855 to 1,031 s each on 16 vCPUs (AMD EPYC).", "r²SCAN+rVV10 levels on a fine mesh in VASP (20 atoms): 318 s on 16 vCPUs (AMD EPYC).", "PBEsol relaxation under constant forces in VASP, 2 runs (20 atoms): 218 to 258 s each on 16 vCPUs (AMD EPYC).", "PBEsol levels on a fine mesh in VASP, 3 runs (20 atoms): 150 to 203 s each on 16 vCPUs (AMD EPYC).", "LDA relaxation in VASP, 3 runs (20 atoms): 307 to 1,035 s each on 16 vCPUs (AMD EPYC, Intel Xeon).", "LDA forces on displaced atoms in VASP, 4 runs (20 atoms): 122 to 489 s each on 16 vCPUs (AMD EPYC, Intel Xeon).", "LDA permittivity and Born charges by perturbation theory in VASP (20 atoms): 423 s on 16 vCPUs (AMD EPYC).", "LDA relaxation under constant forces in VASP, 2 runs (20 atoms): 239 to 386 s each on 16 vCPUs (AMD EPYC).", "LDA levels on a fine mesh in VASP (20 atoms): 129 s on 16 vCPUs (AMD EPYC).", "HSE06 single point in VASP, 2 runs (20 atoms): 301 to 371 s each on 32 vCPUs (AMD EPYC, Intel Xeon).", "dielectric-dependent hybrid single point in VASP (20 atoms): 313 s on 32 vCPUs (AMD EPYC)."]}